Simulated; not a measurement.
{"series": "Exchange of hydroxide, oxide or water for H₂O₂, to give Mo(VI) with 1 × peroxide, at a net charge of q", "what_changes": "the net charge q, by protons", "about": "These values are gathered from the members' own records, and the series may have further members that aren't given here. A pair of members is compared in the methods that have both. The methods disagree on it if two put it in opposite orders, each by more than any stated margin, and it's otherwise too close to tell if one is within that margin. Signs are counted likewise. A percentage is null where the mean size is within the margin. Agreement between methods doesn't show that they're right.", "quantities": [{"quantity": "log₁₀ K of exchange, with 12 outer waters", "methods_and_checks": ["Single points in def2-TZVPD and SMD water, with any CCSD(T) in a local approximation (DLPNO) and near its basis limit, on B3LYP-D4's structures and vibrations of the lowest forms that a learned potential proposed, at 25 °C. Any CCSD(T) has ωB97M-V's outer waters. All methods share their arrangements, which scatter by about 6 kJ/mol a solute, so small differences between members may be chance. We found too few measured constants of this sort to check it. As a rough guide, this is the check of our binding constants. Against 553 binding constants that were measured, or follow from measured constants, ωB97M-V's values with 12 outer waters were 2.5 powers of ten off on average (50% of their mean size), with a mean error of +1.8.", "The local approximation can err more for a metal's oxo ions than for other species. On seven such reactions it was within 0.04 eV of canonical CCSD(T) for four, and off by 1.0, 2.2 and 2.3 powers of ten for the rest, the last being for HMnO₄'s pKa with no outer waters, which it puts at −2.0 against the canonical −4.3 (about 50% off)."], "members": [{"member": "q = 0", "note": "[MoO₂(OH)₂(H₂O)] + H₂O₂ ⇌ [MoO₂(O₂)(H₂O)₂] + H₂O.", "ωB97M-V": 6.1, "PBE0-D3(BJ)": 6.4, "r²SCAN-D4": 7.5, "CCSD(T)": 8.2}, {"member": "q = −1", "note": "[MoO₃(OH)]⁻ + H₂O₂ ⇌ [MoO₂(O₂)(OH)]⁻ + H₂O.", "ωB97M-V": 3.0, "PBE0-D3(BJ)": 2.7, "r²SCAN-D4": 2.9, "CCSD(T)": 3.7}, {"member": "q = −2", "note": "[MoO₄]²⁻ + H₂O₂ ⇌ [MoO₃(O₂)]²⁻ + H₂O.", "ωB97M-V": 0.2, "PBE0-D3(BJ)": -0.3, "r²SCAN-D4": 0.6, "CCSD(T)": 1.9}], "agreement": {"margin": 0.5, "all methods": {"on_each_member's_sign": {"agree": 2, "disagree": 0, "too_close_to_tell": 1}, "on_each_pair's_order": {"agree": 3, "disagree": 0}}, "PBE0-D3(BJ) against ωB97M-V": {"on_each_member's_sign": {"agree": 2, "disagree": 0, "too_close_to_tell": 1}, "on_each_pair's_order": {"agree": 3, "disagree": 0}, "mean_difference": -0.167, "mean_absolute_difference_as_percent_of_the_mean_size": 11.8, "mean_absolute_difference_in_changes_between_members_as_percent_of_their_mean_size": 13.6}, "r²SCAN-D4 against ωB97M-V": {"on_each_member's_sign": {"agree": 2, "disagree": 0, "too_close_to_tell": 1}, "on_each_pair's_order": {"agree": 3, "disagree": 0}, "mean_difference": 0.567, "mean_absolute_difference_as_percent_of_the_mean_size": 20.4, "mean_absolute_difference_in_changes_between_members_as_percent_of_their_mean_size": 25.4}, "CCSD(T) against ωB97M-V": {"on_each_member's_sign": {"agree": 2, "disagree": 0, "too_close_to_tell": 1}, "on_each_pair's_order": {"agree": 3, "disagree": 0}, "mean_difference": 1.5, "mean_absolute_difference_as_percent_of_the_mean_size": 48.4, "mean_absolute_difference_in_changes_between_members_as_percent_of_their_mean_size": 23.7}}}, {"quantity": "log₁₀ K of exchange, with no outer waters", "methods_and_checks": ["Single points in def2-TZVPD and SMD water, with any CCSD(T) in a local approximation (DLPNO) and near its basis limit, on B3LYP-D4's structures and vibrations of the lowest forms that a learned potential proposed, at 25 °C. Each species' form was chosen by ωB97M-V, allowing for outer waters, and so needn't be its lowest without them, or in another method. We found too few measured constants of this sort to check it. As a rough guide, this is the check of our binding constants. Against 553 binding constants that were measured, or follow from measured constants, ωB97M-V's values with no outer waters were 9.3 powers of ten off on average (185% of their mean size), with a mean error of +9.3.", "The local approximation can err more for a metal's oxo ions than for other species. On seven such reactions it was within 0.04 eV of canonical CCSD(T) for four, and off by 1.0, 2.2 and 2.3 powers of ten for the rest, the last being for HMnO₄'s pKa with no outer waters, which it puts at −2.0 against the canonical −4.3 (about 50% off)."], "members": [{"member": "q = 0", "note": "[MoO₂(OH)₂(H₂O)] + H₂O₂ ⇌ [MoO₂(O₂)(H₂O)₂] + H₂O.", "ωB97M-V": 0.3, "PBE0-D3(BJ)": 0.7, "r²SCAN-D4": 2.7, "LC-ωPBE-D3(BJ)": 0.0, "CCSD(T)": 2.5}, {"member": "q = −1", "note": "[MoO₃(OH)]⁻ + H₂O₂ ⇌ [MoO₂(O₂)(OH)]⁻ + H₂O.", "ωB97M-V": 3.9, "PBE0-D3(BJ)": 3.9, "r²SCAN-D4": 5.6, "LC-ωPBE-D3(BJ)": 3.7, "CCSD(T)": 4.6}, {"member": "q = −2", "note": "[MoO₄]²⁻ + H₂O₂ ⇌ [MoO₃(O₂)]²⁻ + H₂O.", "ωB97M-V": 2.1, "PBE0-D3(BJ)": 2.0, "r²SCAN-D4": 3.7, "LC-ωPBE-D3(BJ)": 1.8, "CCSD(T)": 3.8}], "agreement": {"margin": 0.5, "all methods": {"on_each_member's_sign": {"agree": 2, "disagree": 0, "too_close_to_tell": 1}, "on_each_pair's_order": {"agree": 3, "disagree": 0}}, "PBE0-D3(BJ) against ωB97M-V": {"on_each_member's_sign": {"agree": 2, "disagree": 0, "too_close_to_tell": 1}, "on_each_pair's_order": {"agree": 3, "disagree": 0}, "mean_difference": 0.1, "mean_absolute_difference_as_percent_of_the_mean_size": 7.9, "mean_absolute_difference_in_changes_between_members_as_percent_of_their_mean_size": 13.9}, "r²SCAN-D4 against ωB97M-V": {"on_each_member's_sign": {"agree": 2, "disagree": 0, "too_close_to_tell": 1}, "on_each_pair's_order": {"agree": 3, "disagree": 0}, "mean_difference": 1.9, "mean_absolute_difference_as_percent_of_the_mean_size": 90.5, "mean_absolute_difference_in_changes_between_members_as_percent_of_their_mean_size": 22.2}, "LC-ωPBE-D3(BJ) against ωB97M-V": {"on_each_member's_sign": {"agree": 2, "disagree": 0, "too_close_to_tell": 1}, "on_each_pair's_order": {"agree": 3, "disagree": 0}, "mean_difference": -0.267, "mean_absolute_difference_as_percent_of_the_mean_size": 12.7, "mean_absolute_difference_in_changes_between_members_as_percent_of_their_mean_size": 2.8}, "CCSD(T) against ωB97M-V": {"on_each_member's_sign": {"agree": 2, "disagree": 0, "too_close_to_tell": 1}, "on_each_pair's_order": {"agree": 3, "disagree": 0}, "mean_difference": 1.53, "mean_absolute_difference_as_percent_of_the_mean_size": 73.0, "mean_absolute_difference_in_changes_between_members_as_percent_of_their_mean_size": 41.7}}}, {"quantity": "the product's shortest bond from the centre to that ligand, in Å", "methods_and_checks": ["B3LYP-D4 in C-PCM water, with no outer waters. Each species' form was chosen by ωB97M-V, allowing for outer waters, and so needn't be its lowest without them, or in another method."], "members": [{"member": "q = 0", "note": "In [MoO₂(O₂)(H₂O)₂].", "B3LYP-D4": 1.95}, {"member": "q = −1", "note": "In [MoO₂(O₂)(OH)]⁻.", "B3LYP-D4": 1.931}, {"member": "q = −2", "note": "In [MoO₃(O₂)]²⁻.", "B3LYP-D4": 1.979}]}]}